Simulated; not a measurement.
{"formula": "Tl2CuMnCl6", "space_group": "I4/m", "property": "refractive index and optical absorption", "method": {"name": "r²SCAN+U by independent particles, moved to HSE06's gap, without excitons, local fields, phonons or spin–orbit coupling", "program": "dft", "known_error": "We have no test on magnets, and in our tests on 54 other crystals with direct gaps over 1.2 eV, it missed the refractive index measured below the gap by 3% on average."}, "notes": ["HSE06 can hold up moments and open a false gap in a compound that is really a metal, as many with one d electron or a mixed valence are.", "The onsets share the error of HSE06's gap. In our tests on 44 magnetic insulators of 3d metals, HSE06 missed the measured gap, mostly an edge of absorption, by 0.7 eV on average, and was usually too wide.", "Coordinates of k are in the reciprocal axes of the conventional cell.", "The remaining notes are on the crystal's structure and ground state.", "r²SCAN binds monovalent Cu in halides too weakly against divalent Cu and the metal, by 0.3 to 0.5 eV for each Cu atom in our tests against measurement. So it makes the real CuCl, CuBr and CuI unstable, and halides with less Cu too stable.", "r²SCAN+U can choose the wrong magnetic order, or give one to a crystal that really has none."], "caution": "Some of these results are doubtful; see the notes after them.", "structure": {"cell": {"a": 6.768, "c": 10.655}, "sites": [["Tl", "4d", 0, 0.5, 0.25], ["Cu", "2a", 0, 0, 0], ["Mn", "2b", 0, 0, 0.5], ["Cl", "4e", 0, 0, 0.2719], ["Cl", "8h", 0.1952, 0.2792, 0]], "relaxed_in": "r²SCAN+U (U = 1.7 eV on Mn)", "starting_structure": "a calculated one from the Alexandria database"}, "values": {"refractive_index_at_long_wavelengths": 2.23, "electronic_permittivity": 4.96, "refractive_index_at_589_nm": 2.79, "refractive_index_at_589_nm_by_polarisation": {"across c": 3.04, "along c": 2.28}, "birefringence_at_long_wavelengths": 0.312, "birefringence_at_589_nm": 0.784, "abbe_number": null, "onset_of_direct_absorption_at_1_per_μm_eV": 1.81, "onset_above_band_gap_eV": 0.2, "onset_of_direct_absorption_at_10_per_μm_eV": 1.94, "direct_absorption_at_589_nm_per_μm": 17, "efficiency_of_an_ideal_solar_cell_0.5_μm_thick_by_direct_absorption_percent": 23.1}, "ground_state": {"method": "r²SCAN+U", "program": "dft", "energy_above_hull_meV_per_atom": 11, "magnetic_order": "ferrimagnetic"}, "notes_on_the_results": {"notes": ["Every transition is moved up by 1.22 eV, which makes the least direct gap 1.81 eV, as in HSE06. The band gap in HSE06 is 1.61 eV, and without phonons nothing is absorbed between the two.", "The transition across r²SCAN+U's least direct gap, at a point near k = (0.44, 0, 0), is weak: its Kane energy 2|p|²/m is 0.60 eV, as a mean over polarisations (0.90 across c and 0.00 along c). No transition at that point up to 3.0 eV higher has a mean Kane energy of 1 eV.", "Some polarisation reaches 1 per μm at 1.81 eV, and at 2.05 eV all of them do, a spread of 0.23 eV. By axis, it is first reached at 1.81 eV across c and 2.05 eV along c.", "Up to 9 eV, the mean ε₂, smoothed by 0.1 eV, has peaks of 4.9 at 2.2 eV and 7.1 at 7.5 eV.", "Light of 589 nm lies above the direct gap, so the index there is the real part of a complex one, which we haven't tested and which can change fast with the wavelength. The mean index doesn't rise from 656 nm to 486, where it is 2.90 and 2.15, so it has no Abbe number.", "Sunlight (AM1.5G) offers 25.1 mA/cm² above the band gap of 1.61 eV, of which a film 500 nm thick on a mirror, with no reflection at its front, absorbs 19.2 by direct transitions. With only the radiative loss of a perfect absorber with that gap, a film's efficiency would be 23.1%. That is as uncertain as the absorption near the edge.", "The shift exceeds the gap that it corrects, so the strength of the absorption near the edge is uncertain. Where that absorption is strong, the index is uncertain too, even at long wavelengths. In a magnet one shift for all transitions is crude, and those within an ion's own shell, which colour many such crystals, are missing. If p, d or f levels of Tl form a band edge, spin–orbit coupling mixes them, which can brighten a weak or forbidden transition, though not one that parity forbids, and can shrink the spread between polarisations.", "The remaining notes are on the crystal's structure and ground state.", "The crystal's relaxation began in space group C2/m with 10 atoms in the primitive cell, and ended within 0.03 Å of the higher symmetry of space group I4/m.", "The gap depends on the magnetic order: on the k-points of the final runs in r²SCAN+U, an order with opposed spins at +2.1 meV per Mn has a gap about 0.3 eV wider than the given order's.", "The crystal has moments on Cu, which has no U, and in our tests on such compounds the gap in r²SCAN+U was typically a third of HSE06's."]}, "run_times": {"this_property": ["HSE06 single point with band energies (10 atoms, 3×3×3 k-mesh, bands at 10 k-points, spin-polarised): 53 s on 16 vCPUs (Intel Xeon).", "r²SCAN+U single point with independent-particle optics, 2 runs (10 atoms, 210 k-points, spin-polarised): 58 s (1 k-point for the optics, 21 empty bands) and 17 min (51 empty bands, k·p interpolation between the k-points) on 16 vCPUs (Intel Xeon).", "Together these used 5.1 vCPU-hours."]}}